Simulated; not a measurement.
{"formula": "AgGeSiP3", "space_group": "Cm", "property": "Seebeck coefficient against doping and temperature", "of": {"carriers": "holes"}, "method": {"name": "Boltzmann equation at a constant relaxation time, on r²SCAN's bands with spin–orbit coupling", "program": "The DFT code and BoltzTraP2 26.3.1", "known_error": "In our tests on six undoped semimetals at 300 K, it had the wrong sign in four, and missed the measured coefficients by 9 to 177 μV/K. In later tests with the DFT code on ScAs and WSi₂, whose bands overlap by over 1 eV, it had the right signs, and missed their small coefficients by up to 7 μV/K. In our tests on 18 doped crystals with gaps under 1 eV in r²SCAN, it missed 76 measured coefficients by 24 μV/K in the median, and nine in ten by under 100."}, "notes": ["BoltzTraP2 interpolated the bands from 536 k-points that symmetry leaves distinct, and misses further points near the edges by about 2 meV.", "Each mass is that of one parabolic band with as many holes and the same conductivity or Seebeck coefficient. Those are of the holes alone, and count the undoped crystal's own among them.", "The values without an axis are for grains of all orientations side by side. In so low a symmetry the axes are the conductivity's principal ones, which are found anew at each doping and temperature.", "While one sign of carrier conducts, the coefficient depends on how the relaxation time changes with energy, and not on its length. The second set of values has scattering in proportion to the density of states, which in doped crystals missed measurements by more, nearly always falling short, and sometimes had the wrong sign. Among undoped semimetals it had the measured sign in CoSi, NbP, NbAs, TaAs and ScAs, but on r²SCAN's bands not in Fe₂VAl.", "Doping only moves the Fermi level in the static crystal's bands, which is crude at 10²¹ per cm³. Phonon drag and polarons are left out, and whether the crystal can be so doped or so heated isn't calculated."], "caution": "Some of these results are doubtful; see the notes after them.", "values": {"net_doping_per_cm3": [1e+18, 1e+19, 1e+20, 1e+21], "seebeck_coefficient_microvolt_per_K": {"300 K": [-32, -20, 69, 23], "600 K": [-50, -41, 39, 47], "900 K": [-60, -55, -4, 67]}, "seebeck_coefficient_with_scattering_by_density_of_states_microvolt_per_K": {"300 K": [-26, -20, 41, 7], "600 K": [-13, -10, 26, 17], "900 K": [-7, -5, 16, 28]}, "seebeck_coefficient_by_axis_microvolt_per_K": {"best conducting": {"300 K": [-27, -13, 73, 25], "600 K": [-52, -43, 42, 51], "900 K": [-60, -55, -2, 73]}, "second": {"300 K": [-76, -71, 25, 19], "600 K": [-82, -77, -13, 36], "900 K": [-83, -80, -31, 48]}, "third": {"300 K": [18, 29, 88, 7], "600 K": [33, 41, 85, 14], "900 K": [-19, -13, 19, 15]}}, "conductivity_over_relaxation_time_1e18_per_ohm_m_s": {"300 K": [5.0, 4.9, 6.4, 45], "600 K": [9.6, 9.5, 9.8, 44], "900 K": [16, 16, 16, 42]}, "conductivity_over_relaxation_time_by_axis_1e18_per_ohm_m_s": {"best conducting": {"300 K": [11, 11, 15, 110], "600 K": [22, 22, 23, 110], "900 K": [38, 38, 37, 100]}, "second": {"300 K": [2.7, 2.6, 2.2, 17], "600 K": [4.2, 4.1, 3.6, 16], "900 K": [5.9, 5.8, 5.4, 15]}, "third": {"300 K": [1.2, 1.2, 2.0, 7.4], "600 K": [2.2, 2.2, 2.8, 7.0], "900 K": [3.8, 3.8, 4.0, 6.5]}}, "undoped_seebeck_coefficient_microvolt_per_K": {"300 K": -34, "600 K": -51, "900 K": -60}, "undoped_seebeck_coefficient_with_scattering_by_density_of_states_microvolt_per_K": {"300 K": -27, "600 K": -14, "900 K": -7}, "undoped_seebeck_coefficient_by_axis_microvolt_per_K": {"best conducting": {"300 K": -28, "600 K": -53, "900 K": -61}, "second": {"300 K": -77, "600 K": -82, "900 K": -84}, "third": {"300 K": 17, "600 K": 32, "900 K": -19}}, "undoped_conductivity_over_relaxation_time_1e18_per_ohm_m_s": {"300 K": 5.0, "600 K": 9.6, "900 K": 16}, "undoped_conductivity_over_relaxation_time_by_axis_1e18_per_ohm_m_s": {"best conducting": {"300 K": 11, "600 K": 22, "900 K": 38}, "second": {"300 K": 2.8, "600 K": 4.3, "900 K": 5.9}, "third": {"300 K": 1.2, "600 K": 2.2, "900 K": 3.8}}, "undoped_carriers_of_each_sign_per_cm3": {"300 K": 3.4e+19, "600 K": 7.2e+19, "900 K": 1.3e+20}, "fermi_level_below_the_valence_band_top_eV": {"300 K": [0.02, 0.03, 0.08, 0.37], "600 K": [0.03, 0.03, 0.08, 0.36], "900 K": [0.04, 0.04, 0.07, 0.35]}, "conductivity_mass_in_electron_masses": {"300 K": [0.52, 0.52, 0.52, 0.62], "600 K": [0.53, 0.53, 0.54, 0.64], "900 K": [0.56, 0.56, 0.56, 0.68]}, "seebeck_mass_in_electron_masses": {"300 K": [0.89, 0.89, 0.89, 0.77], "600 K": [0.91, 0.91, 0.91, 0.8], "900 K": [0.9, 0.9, 0.89, 0.8]}, "highest_power_factor_over_relaxation_time_1e10_W_per_m_K2_s": {"300 K": 6.0, "600 K": 15, "900 K": 21}, "doping_at_that_power_factor_per_cm3": {"300 K": 3e+20, "600 K": 4e+20, "900 K": 7e+20}, "seebeck_coefficient_at_that_power_factor_microvolt_per_K": {"300 K": 62, "600 K": 82, "900 K": 80}, "overlap_of_these_bands_eV": 0.08}, "structure": {"cell": {"a": 12.743, "b": 3.753, "c": 5.608, "beta": 115.89}, "sites": [["Ag", "2a", 0, 0, 0], ["Ge", "2a", 0.3336, 0, 0.3368], ["Si", "2a", 0.6635, 0, 0.665], ["P", "2a", 0.1735, 0, 0.9139], ["P", "2a", 0.5033, 0, 0.2928], ["P", "2a", 0.8218, 0, 0.5803]], "relaxed_in": "r²SCAN", "starting_structure": "a calculated one from the Open Quantum Materials Database"}, "ground_state": {"method": "r²SCAN", "program": "dft", "energy_above_hull_meV_per_atom": 22, "magnetic_order": "none"}, "notes_on_the_results": {"notes": ["The undoped crystal's own electrons and holes change the coefficient by 10 μV/K or more up to 10²⁰ per cm³ at 300 K, up to 10²⁰ at 600 K and up to 10²⁰ at 900 K, and the second set's often at heavier doping and lower temperature too. Those values, of which some even have their sign reversed, hang on the overlap, and on giving electrons and holes the same relaxation time. r²SCAN can close a real gap. HSE06 gives these bands a gap of 0.31 eV.", "The bands have an overlap of 0.08 eV, against an overlap of 0.08 eV without spin–orbit coupling. A narrow gap or an overlap can change much with the method, and these results with it.", "Within 0.3 eV of their top, the valence bands have maxima at the zone-boundary point k = (1, 0, 0) (one valley). Here k is in the reciprocal axes of the conventional cell. Valleys with a barrier of under 15 meV between them count as one.", "If the real crystal has a gap, even HSE06 may leave it too narrow or closed, since the structure was relaxed without one, which can move the bonds that set it.", "The undoped values hang on the overlap, and the coefficient above all on the assumption that electrons and holes have the same relaxation time.", "The highest power factor is sought among the dopings of 10¹⁷ to 10²¹ per cm³ that give the coefficient the carriers' own sign, and leave the Fermi level within 0.5 eV of the overlap. At 300, 600 and 900 K its coefficient is under 100 μV/K in size, so the carriers' own conduction of heat would leave a poor thermoelectric.", "The remaining notes are on the crystal's structure and ground state.", "The ground state's bands, in r²SCAN, touch or overlap only slightly, and that functional can close a real gap."]}, "run_times": {"this_property": ["r²SCAN+SOC single point with band energies, 3 runs (6 atoms, 432 k-points): from 24 s (bands at 94 k-points) to 34 s (bands at 252 k-points) on 16 vCPUs (AMD EPYC), summing to 92 s.", "BoltzTraP2, band interpolation and Boltzmann transport (6 atoms, 8 bands, 536 irreducible k-points): 8 s on 4 vCPUs (AMD EPYC).", "BoltzTraP2, band interpolation and search for valleys (6 atoms, 8 bands, 536 irreducible k-points): 6 s on 4 vCPUs (AMD EPYC).", "Together these used 25 vCPU-minutes."]}}